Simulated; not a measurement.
{"formula": "CdZnS2", "space_group": "I-42d", "property": "band gap under pressure", "method": {"name": "r²SCAN, from cells of slightly less and more volume with the shape and atoms relaxed, at 0 K", "program": "dft", "known_error": "In our tests of r²SCAN on nine mostly stiff crystals without moments, the gap's dE/d ln V was on average 1.0 eV from the measured one and its dE/dP 7 meV per GPa, though a soft crystal's error per GPa can be many times that."}, "notes": ["The remaining notes are on the crystal's structure and ground state.", "The gap in r²SCAN is typically 20 to 30% too narrow, by our tests."], "values": {"gap_slope_with_pressure_meV_per_GPa": 44.2, "gap_slope_with_log_volume_eV": -3.05, "least_direct_gap_slope_with_log_volume_eV": -3.05, "hydrostatic_bulk_modulus_GPa": 68.9}, "measured": ["Measured on Cd0.5Zn0.5S (alloy): pressure slope of the gap 53 meV/GPa."], "structure": {"cell": {"a": 5.661, "c": 11.116}, "sites": [["Cd", "4a", 0, 0, 0], ["Zn", "4b", 0, 0, 0.5], ["S", "8d", 0.2803, 0.25, 0.125]], "relaxed_in": "r²SCAN", "starting_structure": "a calculated one from the Alexandria database"}, "ground_state": {"method": "r²SCAN", "program": "dft", "energy_above_hull_meV_per_atom": 8, "band_gap_eV": 1.98, "magnetic_order": "none"}, "notes_on_the_results": {"notes": ["With 2% less and more volume (steps of 0.02 in ln V), and the shape and atoms relaxed, the pressure changes by +1.44 and −1.32 GPa, which is a bulk modulus of 68.9 GPa. Each 1% of volume changes a by 0.31% and c by 0.37%.", "The r²SCAN gap changes by +61 meV when squeezed and by −61 meV when stretched, so dE/d ln V is −3.05 eV and dE/dP is 44.2 meV per GPa.", "The gap stays direct, so the least direct gap has nearly the same slope."]}, "run_times": {"this_property": ["r²SCAN relaxation in a fixed cell, 5 runs (8 atoms, 245 k-points): from 14 s (1 step) to 17 s (2 steps) on 4 vCPUs (AMD EPYC), summing to 77 s.", "r²SCAN single point with band energies, 3 runs (8 atoms, 75 k-points, bands at 37 k-points): 12 to 13 s each on 4 vCPUs (AMD EPYC), summing to 37 s.", "Together these used 7.6 vCPU-minutes."]}}